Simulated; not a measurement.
{"material": "amorphous SiO₂/largely crystalline HfO₂ with an oxide layer of 75% Po and 25% Lu", "family": "dipole layers between amorphous silica and largely crystalline hafnia", "design": {"dopant": "Lu", "codopant": "Po", "share": 75}, "added_cations_1e14_per_cm2": {"Lu": 1.81, "Po": 5.44}, "method": "Learned potentials made this structure. NEP89 quenched the two films, and PET-MAD relaxed them, and then, with every mass set to 25 u, melted the middle of the stack at 5000 K, held it at 3200 K for 4.5 ps, cooled it to 1400 K in 9 ps and then to 100 K, and relaxed it. r²SCAN at 500 eV (PAW, Γ point, dipole correction) then relaxed it for up to 12 steps, towards 0.12 eV/Å. Atoms tagged 0 stayed where the potentials put them, and those tagged 2 moved as one body. The undoped stacks' and crystalline oxides' values were calculated beforehand in the DFT code, with the same PAW files. A threshold shift is the vacuum step of a blank, which is the same stack with a layer of HfO₂, less this stack's.", "check_against_measurements": "This method missed its check: for six elements, differences between mean shifts were 0.32 V off, where 0.25 was allowed and predicting no change gives 0.44. That supports a large change's direction, and not its size. The other quantities are unchecked. No measured shift was compared for Lu. No measured shift was compared for Po.", "limits": "There is no silicon channel, gate metal or fixed charge, and the layer was put at the interface by hand. The potentials have no explicit long-range electrostatics. PET-MAD's energies favour large dipoles more than r²SCAN's do, so it probably exaggerates differences between layers. The slab's free faces can set its gap. The melt's height is fixed by an assumed volume for each oxide, which the added thickness mostly repeats.", "note": "This is one small glass. Its step scatters from glass to glass by 0.6 to 1.2 V, depending on the layer, so only the mean of many is a prediction. A state's shares are as the DFT code divides it among the atoms, and another division would give other shares.", "zero_of_the_shifts": "The blank only adds HfO₂ to HfO₂, which should shift nothing, yet its vacuum step lies 0.26 ± 0.05 V from that of the stack with no layer, for an unknown cause. So the zero of these shifts is unsure by about that much, and those from the blank were mostly more negative than the measured ones.", "threshold_shift_of_all_cells_V": {"mean": -0.796, "standard_error": 0.071, "cells": 125, "mean_from_the_stack_with_no_layer": -0.527}, "r2SCAN": {"vacuum_step_hafnia_less_silica_eV": -0.998, "slab_gap_eV": 3.359, "highest_filled_state_shares": {"Si": 0.0, "O": 0.95, "Hf": 0.05, "Po": 0.0, "Lu": 0.0}, "lowest_empty_state_shares": {"Si": 0.01, "O": 0.49, "Hf": 0.03, "Po": 0.43, "Lu": 0.05}, "threshold_shift_V": -0.915, "largest_force_left_eV_per_angstrom": 0.595, "dopants": {"Lu": {"effective_coordination_number": 4.65, "oxygen_bond_angstrom": 2.123, "share_of_its_oxygens_on_Si": 0.2, "share_of_its_oxygens_on_Hf": 0.8}, "Po": {"effective_coordination_number": 3.79, "oxygen_bond_angstrom": 2.093, "share_of_its_oxygens_on_Si": 0.47, "share_of_its_oxygens_on_Hf": 0.32}}, "Si_O_Si_bridges": 42, "oxygens_on_one_Si": 12, "O_O_bonds": 0}, "structure_from_the_learned_potentials": {"cell_angstrom": [10.5, 10.5, 30.0], "elements": "Si Si O O O O Si Si O Si Si Si O O Si O O O O O Si Si Si O Si Si O O Si Si O Si O O O O O Si Si O O O O O O O O O O O Si O Si O O O Si O O O Si O O O O O O O O Si Si O O O O O O O O Hf Hf O Hf Hf O O Hf O O Hf Hf O O O Hf O O O O O O O Hf O O Hf Hf Hf Hf O O Hf Hf O O O Hf Hf O O O O O O Hf O O Hf Hf O O O O Hf O O Hf O O O Hf O Hf O Po O O Po O Lu O O O Lu Po Po O O O Po Po O O O O O O", "tags": "01010001011101111101010101100000111011110001101110110101101000011001101012222211222222211221121212121111111222211221222111212212121221111122111111111111111111111111111", "positions_angstrom": [[0.085, 1.847, 6.536], [1.056, 8.146, 9.541], [5.733, 1.923, 9.198], [1.591, 2.388, 11.616], [9.48, 2.924, 5.904], [9.494, 8.159, 6.476], [8.336, 3.964, 6.531], [1.218, 8.796, 12.459], [6.788, 7.422, 6.246], [3.206, 2.27, 11.495], [6.756, 2.347, 10.398], [3.889, 10.121, 12.657], [6.843, 3.628, 5.957], [3.385, 6.659, 11.56], [4.764, 7.451, 11.386], [5.632, 2.694, 20.465], [5.955, 6.4, 11.72], [1.203, 7.242, 12.856], [8.656, 5.58, 6.427], [8.459, 7.305, 13.345], [0.212, 9.227, 6.827], [0.549, 3.633, 11.419], [4.4, 2.756, 8.803], [9.938, 3.458, 12.579], [8.275, 7.118, 6.908], [8.788, 7.213, 10.003], [1.411, 8.991, 10.862], [4.267, 8.167, 5.464], [3.259, 9.254, 6.215], [3.869, 7.798, 8.583], [1.657, 8.867, 6.103], [5.261, 3.991, 6.218], [2.904, 2.143, 17.471], [8.312, 5.858, 10.724], [2.426, 9.608, 13.152], [4.216, 2.88, 5.593], [1.417, 4.344, 16.198], [5.508, 4.68, 16.655], [7.033, 5.224, 11.458], [3.615, 3.111, 10.161], [1.594, 2.156, 5.987], [10.28, 0.24, 6.34], [2.362, 7.375, 9.011], [4.853, 7.934, 9.846], [1.719, 0.165, 15.754], [8.092, 7.309, 8.528], [8.266, 1.893, 9.927], [3.624, 0.692, 11.443], [6.555, 3.976, 10.548], [3.715, 9.208, 7.785], [8.746, 3.815, 13.571], [8.477, 8.479, 11.008], [5.203, 6.975, 6.143], [7.456, 4.543, 12.888], [8.313, 3.641, 8.112], [7.888, 9.928, 13.354], [8.71, 8.739, 12.615], [0.012, 2.103, 8.137], [10.388, 7.069, 9.819], [4.516, 6.73, 7.583], [3.172, 1.799, 6.264], [5.078, 5.465, 5.518], [3.427, 1.845, 7.875], [1.408, 4.972, 11.611], [10.232, 3.626, 10.035], [3.462, 0.288, 5.707], [4.916, 3.97, 7.83], [4.79, 8.825, 12.261], [6.417, 1.684, 11.831], [9.313, 2.744, 9.005], [2.24, 6.027, 12.516], [0.502, 9.185, 8.445], [2.282, 10.183, 18.606], [4.296, 4.242, 22.723], [1.819, 2.487, 24.481], [4.628, 5.992, 24.535], [9.878, 2.485, 24.535], [1.819, 5.989, 24.481], [0.211, 4.217, 18.773], [9.44, 6.085, 19.136], [3.185, 9.489, 23.008], [7.068, 9.49, 24.479], [5.773, 7.738, 24.109], [0.522, 4.234, 24.11], [4.296, 0.74, 22.724], [1.768, 7.74, 22.522], [0.521, 7.736, 24.109], [2.926, 9.476, 20.889], [4.597, 0.426, 13.897], [0.524, 0.735, 24.11], [8.436, 9.488, 23.008], [9.31, 4.878, 14.694], [8.184, 6.046, 20.876], [9.548, 0.736, 22.723], [4.128, 9.395, 19.08], [7.018, 7.735, 22.522], [6.947, 5.297, 16.162], [1.819, 9.487, 24.481], [0.307, 9.51, 20.781], [7.07, 5.991, 24.482], [6.523, 8.067, 15.515], [9.513, 9.608, 16.624], [6.885, 4.275, 20.39], [3.001, 4.392, 18.99], [7.905, 0.644, 18.953], [1.551, 7.803, 20.398], [4.145, 2.635, 18.97], [3.185, 5.991, 23.008], [5.771, 0.738, 24.11], [4.627, 9.488, 24.534], [7.066, 2.487, 24.479], [4.175, 6.073, 19.1], [9.32, 9.545, 19.308], [9.879, 5.986, 24.532], [1.768, 4.238, 22.525], [4.363, 5.855, 16.912], [8.435, 2.485, 23.009], [8.436, 5.986, 23.007], [4.625, 2.492, 24.536], [0.464, 2.461, 20.661], [2.946, 2.332, 20.623], [2.939, 6.056, 20.888], [9.546, 4.234, 22.724], [0.429, 6.047, 20.506], [3.185, 2.49, 23.008], [7.018, 0.738, 22.523], [8.091, 2.494, 20.924], [5.77, 4.24, 24.111], [1.54, 4.232, 20.371], [7.016, 4.24, 22.525], [9.717, 6.05, 17.073], [1.768, 0.74, 22.523], [9.546, 7.737, 22.72], [6.763, 7.746, 20.411], [5.443, 7.764, 18.796], [5.62, 9.472, 20.61], [6.57, 0.803, 20.436], [0.206, 8.046, 18.748], [4.297, 7.74, 22.721], [9.878, 9.486, 24.534], [1.478, 0.642, 20.329], [5.656, 5.906, 20.485], [1.081, 9.363, 17.086], [8.118, 9.446, 20.922], [8.206, 6.835, 15.409], [8.188, 2.472, 14.278], [5.005, 0.783, 19.004], [9.005, 0.471, 14.868], [10.246, 9.331, 12.882], [2.568, 6.086, 15.796], [2.851, 5.504, 13.872], [8.223, 4.366, 18.925], [1.642, 7.85, 16.106], [9.374, 2.426, 19.286], [9.99, 4.026, 16.611], [6.525, 9.496, 16.953], [5.546, 4.154, 18.272], [2.894, 7.62, 18.861], [8.158, 7.781, 18.908], [5.658, 2.207, 13.746], [2.252, 2.099, 15.591], [4.983, 3.521, 15.664], [0.009, 0.646, 18.816], [0.171, 2.201, 15.592], [3.957, 2.946, 12.786], [4.56, 9.626, 16.986], [7.127, 0.608, 15.717]]}, "structure_after_r2SCAN": {"cell_angstrom": [10.5, 10.5, 30.0], "elements": "Si Si O O O O Si Si O Si Si Si O O Si O O O O O Si Si Si O Si Si O O Si Si O Si O O O O O Si Si O O O O O O O O O O O Si O Si O O O Si O O O Si O O O O O O O O Si Si O O O O O O O O Hf Hf O Hf Hf O O Hf O O Hf Hf O O O Hf O O O O O O O Hf O O Hf Hf Hf Hf O O Hf Hf O O O Hf Hf O O O O O O Hf O O Hf Hf O O O O Hf O O Hf O O O Hf O Hf O Po O O Po O Lu O O O Lu Po Po O O O Po Po O O O O O O", "tags": "01010001011101111101010101100000111011110001101110110101101000011001101012222211222222211221121212121111111222211221222111212212121221111122111111111111111111111111111", "positions_angstrom": [[0.085, 1.847, 6.536], [1.048, 8.135, 9.535], [5.733, 1.923, 9.198], [1.529, 2.286, 11.516], [9.48, 2.924, 5.904], [9.494, 8.159, 6.476], [8.336, 3.964, 6.531], [1.18, 8.79, 12.464], [6.788, 7.422, 6.246], [3.148, 2.199, 11.453], [6.735, 2.343, 10.412], [3.83, 10.074, 12.645], [6.843, 3.628, 5.957], [3.351, 6.508, 11.479], [4.699, 7.375, 11.38], [5.124, 2.526, 20.588], [5.934, 6.38, 11.754], [1.242, 7.232, 12.853], [8.656, 5.58, 6.427], [8.582, 7.283, 13.461], [0.212, 9.227, 6.827], [0.477, 3.528, 11.42], [4.4, 2.756, 8.803], [9.821, 3.168, 12.505], [8.275, 7.118, 6.908], [8.785, 7.189, 10.002], [1.394, 8.968, 10.868], [4.267, 8.167, 5.464], [3.259, 9.254, 6.215], [3.869, 7.798, 8.583], [1.657, 8.867, 6.103], [5.261, 3.991, 6.218], [2.362, 1.956, 17.626], [8.291, 5.833, 10.714], [2.353, 9.645, 13.169], [4.216, 2.88, 5.593], [1.134, 4.39, 16.154], [4.99, 4.25, 16.711], [7.003, 5.205, 11.426], [3.608, 3.084, 10.167], [1.594, 2.156, 5.987], [10.28, 0.24, 6.34], [2.362, 7.375, 9.011], [4.836, 7.908, 9.862], [1.374, -0.101, 15.76], [8.092, 7.309, 8.528], [8.259, 1.914, 9.95], [3.616, 0.631, 11.411], [6.512, 3.978, 10.509], [3.715, 9.208, 7.785], [8.66, 3.639, 13.497], [8.464, 8.423, 11.033], [5.203, 6.975, 6.143], [7.408, 4.49, 12.852], [8.313, 3.641, 8.112], [7.787, 9.808, 13.342], [8.708, 8.654, 12.649], [0.012, 2.103, 8.137], [10.386, 7.05, 9.815], [4.516, 6.73, 7.583], [3.172, 1.799, 6.264], [5.078, 5.465, 5.518], [3.427, 1.845, 7.875], [1.279, 4.876, 11.747], [10.215, 3.657, 10.014], [3.462, 0.288, 5.707], [4.916, 3.97, 7.83], [4.66, 8.72, 12.298], [6.351, 1.746, 11.864], [9.313, 2.744, 9.005], [2.212, 5.965, 12.497], [0.502, 9.185, 8.445], [1.796, 10.023, 18.617], [3.762, 4.115, 22.728], [1.286, 2.36, 24.486], [4.095, 5.865, 24.54], [9.345, 2.358, 24.541], [1.286, 5.862, 24.487], [-0.264, 4.237, 18.672], [8.874, 5.991, 19.096], [2.652, 9.362, 23.013], [6.535, 9.363, 24.485], [5.24, 7.611, 24.115], [-0.012, 4.107, 24.116], [3.762, 0.613, 22.729], [1.234, 7.612, 22.528], [-0.013, 7.608, 24.115], [2.423, 9.338, 20.878], [4.548, 0.371, 13.882], [-0.009, 0.608, 24.116], [7.903, 9.361, 23.013], [9.287, 4.706, 14.551], [7.662, 5.922, 20.838], [9.015, 0.609, 22.728], [3.664, 9.26, 19.058], [6.485, 7.608, 22.528], [6.397, 4.738, 16.09], [1.286, 9.36, 24.486], [-0.196, 9.375, 20.802], [6.536, 5.863, 24.488], [6.344, 7.899, 15.644], [9.12, 9.503, 16.576], [6.378, 4.106, 20.396], [2.524, 4.226, 19.071], [7.398, 0.498, 18.931], [1.052, 7.678, 20.408], [3.648, 2.455, 19.114], [2.651, 5.864, 23.014], [5.237, 0.611, 24.116], [4.094, 9.361, 24.54], [6.532, 2.36, 24.485], [3.655, 5.938, 19.106], [8.834, 9.421, 19.367], [9.345, 5.859, 24.538], [1.235, 4.111, 22.53], [3.961, 5.542, 16.972], [7.902, 2.358, 23.014], [7.902, 5.859, 23.013], [4.092, 2.364, 24.541], [-0.031, 2.399, 20.572], [2.433, 2.16, 20.717], [2.393, 5.958, 20.877], [9.012, 4.107, 22.729], [-0.133, 5.944, 20.489], [2.652, 2.363, 23.013], [6.484, 0.61, 22.529], [7.602, 2.352, 20.896], [5.237, 4.112, 24.117], [1.008, 4.168, 20.381], [6.482, 4.112, 22.53], [8.877, 6.089, 16.9], [1.235, 0.613, 22.528], [9.013, 7.61, 22.726], [6.231, 7.598, 20.426], [4.93, 7.605, 18.807], [5.103, 9.322, 20.611], [6.084, 0.646, 20.464], [-0.312, 7.905, 18.746], [3.763, 7.613, 22.727], [9.345, 9.358, 24.54], [0.984, 0.515, 20.34], [5.135, 5.726, 20.463], [0.607, 9.146, 17.122], [7.58, 9.349, 20.933], [7.599, 6.307, 15.207], [8.007, 2.379, 14.267], [4.53, 0.642, 19.04], [8.725, 0.328, 14.91], [10.214, 9.333, 12.879], [2.313, 6.04, 15.721], [2.871, 5.474, 13.846], [7.73, 4.241, 18.911], [1.158, 7.654, 16.116], [8.869, 2.309, 19.235], [9.757, 3.992, 16.545], [6.23, 9.405, 16.993], [5.088, 3.795, 18.324], [2.386, 7.48, 18.828], [7.626, 7.701, 18.924], [5.471, 2.184, 13.772], [1.942, 1.794, 15.731], [4.387, 3.073, 15.755], [-0.486, 0.506, 18.839], [-0.1, 2.04, 15.92], [3.796, 2.863, 12.799], [4.264, 9.527, 16.975], [6.824, 0.471, 15.687]]}, "run_times": ["melt and quench of 2 cells with the learned potential PET-MAD, 64 runs (167 atoms): 2,198 to 5,566 s each on 4 vCPUs (AMD EPYC, Intel Xeon).", "r²SCAN relaxation, 126 runs (167 atoms): 464 to 2,508 s each on 16 vCPUs (AMD EPYC, Intel Xeon).", "HSE06 single point, 4 runs (167 atoms): 649 to 1,400 s each on 16 vCPUs (AMD EPYC, Intel Xeon)."]}